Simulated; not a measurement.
{"material": "Fm-3m InTe(100) on Pmmn CuTe(001)", "family": "joints between two conductors", "design": {"substrate": "CuTe", "film": "InTe", "fit": 1}, "method": "One abrupt interface between two stoichiometric slabs in vacuum, at 0 K, with the film strained to the substrate. Indices are on the axes of each space group's standard setting. Each crystal was relaxed beforehand in r²SCAN+rVV10 in VASP. The learned potential PET-MAD ranked its faces and endings, and with D3 chose the arrangement, and but for magnetic metals and some other magnets set the film's thinning and inner displacements and each slab's far face, which DFT holds as they are. r²SCAN+rVV10 in our DFT code (PAW, 480 eV, dipole correction) relaxed up to 6 Å on each side of the interface, and the same atoms of each slab alone, for up to three pairs of endings. The values are those of the pair with the highest work of separation less the cost of its two cuts, which is the potential's less what the bare slabs gain in DFT.", "check_against_measurements": {"summary": "The works were compared with published values for 30 pairs. The 6 pairs of solid elements, whose values rest on estimated surface energies, were 0.27 J/m² off (root mean square), but the 24 of a metal on a carbide, nitride or boride, mostly measured as liquid drops and then raised by 28% (the median by which the solid metals' calculated surface energies exceed their liquids' measured surface tensions), were 1.3 J/m² too high on average, and their differences hardly beat predicting none (1.15 against 1.26 J/m²). The work functions of 41 faces, nearly all of elements, were 0.31 eV off, and 0.11 eV too low on average. Works between other compounds, and the distance, are unchecked. About a fifth of the library was added after this comparison: most of its magnets, ordered alloys and semimetals, every crystal of over 24 atoms, and those with Pr, Nd or a noble gas.", "properties": {"work of separation": {"bar": "missed, with an error in a change of 1.18 J/m², against a bar of 0.45 and 1.44 for predicting no change", "least_change_taken_as_resolved": "1.45 J/m²"}, "contact potential": {"bar": "missed, with an error in a change of 0.41 eV, against a bar of 0.30 and 0.82 for predicting no change", "least_change_taken_as_resolved": "0.45 eV"}}}, "warnings": ["Nothing tests how far the two crystals would react in time, or whether this interface could be grown. Other faces, endings or oxygen contents can give very different values."], "substrate": {"formula": "CuTe", "space_group": "Pmmn", "lattice_lengths_A": [3.195, 3.984, 7.101], "face": "(001)", "cells_in_the_ending": 1, "outer_planes_before_relaxing": "Te, Cu at 1.7 Å, Cu at 2.2 Å", "on_the_relaxed_bare_face": "each element's outermost atom lies at a depth of 0.0 Å for Te and 1.7 Å for Cu", "bare_work_function_eV": 4.68}, "film": {"formula": "InTe", "space_group": "Fm-3m", "lattice_lengths_A": [6.197, 6.197, 6.197], "face": "(100)", "cells_in_the_ending": 1, "outer_planes_before_relaxing": "InTe, InTe at 3.1 Å", "on_the_relaxed_bare_face": "each element's outermost atom lies at a depth of 0.0 Å for Te and 0.3 Å for In", "note": "The lattice lengths are the unstrained crystal's, and the bare levels the strained film's.", "bare_work_function_eV": 4.47}, "fit": "4 cells of InTe(100) on 6 of CuTe(001), with [001] along [100], in 76.4 Å² and 80 atoms; the film is strained by +3.1% and −3.6% in the plane and +0.8% along its normal", "values": {"work_of_separation_J_per_m2": 0.33, "shortest_distance_across_A": 3.85, "contact_potential_eV": -0.21}, "standard_errors": {}, "definitions": {"work_of_separation_J_per_m2": "The energy to part the interface into two relaxed slabs, with the film still strained.", "shortest_distance_across_A": "The shortest distance between an atom of the substrate and one of the film.", "contact_potential_eV": "The film's work function less the substrate's, on the bare faces that join."}, "search": ["the learned potential PET-MAD, with D3's dispersion, relaxed 32 placings, and has a work of separation of 0.33 J/m² for this one", "CuTe ends, before relaxing and in one cell of its face, in Te, Cu at 1.7 Å, Cu at 2.2 Å", "InTe ends, before relaxing and in one cell of its face, in InTe, InTe at 3.1 Å"], "other_endings": [], "bonding": "shortest distance across 3.85 Å (Te–Te, the film's atom first); contacts within 1.17 times their covalent radii and 0.7 Å of both atoms' shortest: none", "structure": {"cell_A": [[6.39, 0.0, 0.0], [0.0, 11.953, 0.0], [0.0, 0.0, 38.4]], "symbols": "Te Cu Cu Te Te Cu Cu Te Te Cu Cu Te Te Cu Cu Te Te Cu Cu Te Te Cu Cu Te Te Cu Cu Te Te Cu Cu Te Te Cu Cu Te Te Cu Cu Te Te Cu Cu Te Te Cu Cu Te In Te In Te In Te In Te In Te In Te In Te In Te In Te In Te In Te In Te In Te In Te In Te In Te", "substrate_atoms": 48, "positions_from_the_learned_potential_A": [[1.6, 11.94, 7.34], [1.6, 1.98, 9.0], [0.01, 11.94, 9.52], [6.39, 1.98, 11.17], [1.6, 11.95, 14.26], [1.59, 1.99, 15.91], [0.01, 11.95, 16.42], [0.0, 1.99, 18.09], [1.6, 3.97, 7.34], [1.6, 5.96, 9.0], [0.01, 3.98, 9.52], [6.39, 5.97, 11.17], [1.6, 3.98, 14.25], [1.59, 5.97, 15.91], [6.38, 3.98, 16.42], [0.0, 5.97, 18.09], [1.6, 7.96, 7.34], [1.6, 9.95, 9.0], [0.01, 7.96, 9.52], [6.39, 9.95, 11.17], [1.6, 7.96, 14.26], [1.62, 9.95, 15.91], [6.38, 7.96, 16.43], [6.38, 9.96, 18.08], [4.79, 11.94, 7.34], [4.79, 1.98, 9.0], [3.2, 11.94, 9.52], [3.19, 1.98, 11.17], [4.79, 11.95, 14.26], [4.81, 1.99, 15.9], [3.19, 0.01, 16.43], [3.19, 2.0, 18.08], [4.79, 3.97, 7.34], [4.79, 5.96, 9.0], [3.2, 3.98, 9.52], [3.19, 5.97, 11.17], [4.8, 3.98, 14.25], [4.8, 5.97, 15.9], [3.21, 3.98, 16.41], [3.19, 5.96, 18.08], [4.79, 7.96, 7.34], [4.79, 9.95, 9.0], [3.2, 7.96, 9.52], [3.19, 9.95, 11.17], [4.79, 7.97, 14.25], [4.77, 9.96, 15.91], [3.21, 7.96, 16.43], [3.2, 9.96, 18.1], [4.74, 6.96, 30.77], [1.54, 6.96, 31.06], [1.55, 6.96, 27.94], [4.74, 6.96, 27.75], [4.74, 6.96, 24.47], [1.55, 6.96, 24.73], [1.54, 6.94, 21.66], [4.74, 7.01, 21.47], [4.74, 0.99, 30.77], [1.54, 0.99, 31.06], [1.55, 0.99, 27.94], [4.74, 0.99, 27.75], [4.74, 0.98, 24.47], [1.55, 0.99, 24.72], [1.54, 0.99, 21.65], [4.73, 0.92, 21.47], [1.55, 9.95, 30.77], [4.74, 9.95, 31.06], [4.75, 9.95, 27.94], [1.54, 9.95, 27.75], [1.54, 9.95, 24.53], [4.74, 9.95, 24.77], [4.72, 9.94, 21.72], [1.54, 9.94, 21.56], [1.55, 3.98, 30.77], [4.74, 3.98, 31.06], [4.75, 3.98, 27.94], [1.54, 3.97, 27.75], [1.55, 3.97, 24.41], [4.74, 3.97, 24.69], [4.74, 3.96, 21.6], [1.54, 3.97, 21.38]], "relaxed_positions_A": [[1.6, 11.94, 7.34], [1.6, 1.98, 9.0], [0.01, 11.94, 9.52], [6.39, 1.98, 11.17], [1.59, 11.94, 14.3], [1.59, 1.99, 15.93], [-0.0, 11.95, 16.46], [-0.0, 2.0, 18.1], [1.6, 3.97, 7.34], [1.6, 5.96, 9.0], [0.01, 3.98, 9.52], [6.39, 5.97, 11.17], [1.59, 3.98, 14.29], [1.59, 5.97, 15.93], [6.37, 3.98, 16.44], [-0.0, 5.96, 18.1], [1.6, 7.96, 7.34], [1.6, 9.95, 9.0], [0.01, 7.96, 9.52], [6.39, 9.95, 11.17], [1.59, 7.96, 14.3], [1.6, 9.95, 15.95], [6.39, 7.96, 16.46], [6.38, 9.95, 18.11], [4.79, 11.94, 7.34], [4.79, 1.98, 9.0], [3.2, 11.94, 9.52], [3.19, 1.98, 11.17], [4.79, 11.94, 14.3], [4.79, 1.98, 15.93], [3.19, -0.0, 16.46], [3.19, 2.0, 18.1], [4.79, 3.97, 7.34], [4.79, 5.96, 9.0], [3.2, 3.98, 9.52], [3.19, 5.97, 11.17], [4.79, 3.98, 14.28], [4.79, 5.97, 15.93], [3.2, 3.98, 16.43], [3.19, 5.96, 18.1], [4.79, 7.96, 7.34], [4.79, 9.95, 9.0], [3.2, 7.96, 9.52], [3.19, 9.95, 11.17], [4.79, 7.97, 14.3], [4.78, 9.95, 15.95], [3.19, 7.96, 16.46], [3.2, 9.95, 18.12], [4.75, 6.96, 30.99], [1.55, 6.96, 31.29], [1.56, 6.96, 28.17], [4.75, 6.96, 27.98], [4.75, 6.96, 24.55], [1.56, 6.93, 24.8], [1.55, 6.95, 21.73], [4.75, 7.02, 21.51], [4.75, 0.98, 30.99], [1.55, 0.98, 31.29], [1.56, 0.98, 28.17], [4.75, 0.98, 27.98], [4.75, 0.99, 24.54], [1.56, 1.01, 24.79], [1.55, 0.99, 21.72], [4.75, 0.92, 21.51], [1.55, 9.95, 30.99], [4.74, 9.95, 31.29], [4.75, 9.95, 28.17], [1.55, 9.95, 27.98], [1.55, 9.95, 24.63], [4.75, 9.95, 24.86], [4.74, 9.95, 21.82], [1.55, 9.95, 21.62], [1.55, 3.97, 30.99], [4.74, 3.97, 31.29], [4.75, 3.97, 28.17], [1.55, 3.97, 27.98], [1.56, 3.97, 24.44], [4.75, 3.97, 24.73], [4.75, 3.97, 21.64], [1.55, 3.97, 21.39]], "largest_force_eV_per_A": 0.02}, "run_times": ["structure search with the learned potential PET-MAD and D3 (80 atoms): 90 s on 16 vCPUs (AMD EPYC).", "r²SCAN+rVV10 relaxation of a slab in our DFT code, 3 runs (32 to 80 atoms): 47 to 299 s each on 16 vCPUs (AMD EPYC, Intel Xeon).", "r²SCAN+rVV10 single point of a slab in our DFT code, 3 runs (32 to 80 atoms): 31 to 236 s each on 16 vCPUs (AMD EPYC, Intel Xeon)."]}